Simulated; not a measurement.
{"formula": "KBaPS4", "space_group": "Pnma", "property": "band gap", "method": {"name": "HSE06, without phonons or spin–orbit coupling, but for the values that name the coupling", "program": "dft", "known_error": "In our tests on 150 semiconductors to which it gave 1 to 4 eV, HSE06 missed the measured gap by 0.3 eV on average, and was up to about 1 eV too narrow in ionic ones."}, "notes": ["HSE06's band edges were sought on its k-mesh, at points where the ground state's bands lie at or near their edges, and where its own levels pointed to a narrower gap. So a place that symmetry doesn't fix is usually taken from those bands, and is only rough.", "Coordinates of k are in the reciprocal axes of the conventional cell."], "structure": {"cell": {"a": 11.662, "b": 6.667, "c": 9.852}, "sites": [["K", "4c", 0.1107, 0.25, 0.1674], ["Ba", "4c", 0.1449, 0.25, 0.6133], ["P", "4c", 0.3188, 0.25, 0.8973], ["S", "4c", 0.4155, 0.25, 0.0719], ["S", "4c", 0.4157, 0.25, 0.7238], ["S", "8d", 0.2168, 0.002, 0.8927]], "relaxed_in": "r²SCAN+rVV10", "starting_structure": "a measured one from the Crystallography Open Database"}, "values": {"band_gap_eV": 3.3, "gap_type": "indirect, but nearly direct", "valence_top_at": "near k = (0, 0, 0.25)", "conduction_bottom_at": "Γ", "least_direct_gap_eV": 3.31, "least_direct_gap_at": "Γ", "band_gap_with_spin_orbit_eV": 3.3}, "ground_state": {"method": "r²SCAN+rVV10", "program": "dft", "energy_above_hull_meV_per_atom": 0, "band_gap_eV": 2.56, "magnetic_order": "none"}, "notes_on_the_results": {"notes": ["At their nearest, the two edges' k-points lie 0.16 Å⁻¹ apart.", "Spin–orbit coupling doesn't change the gap in r²SCAN on this structure, and so is taken not to change HSE06's."]}, "run_times": {"this_property": ["HSE06 single point with band energies (28 atoms, 18 k-points, bands at 5 k-points): 32 s on 32 vCPUs (AMD EPYC).", "r²SCAN single point (28 atoms, 12 k-points): 12 s on 4 vCPUs (AMD EPYC).", "r²SCAN single point (28 atoms, 48 k-points): 11 s on 16 vCPUs (AMD EPYC).", "r²SCAN single point with band energies, 2 runs (28 atoms, 12 k-points): 18 s (bands at 17 k-points) and 20 s (bands at 38 k-points) on 16 vCPUs (AMD EPYC).", "r²SCAN single point with band energies (28 atoms, 12 k-points, bands at 6 k-points): 20 s on 4 vCPUs (AMD EPYC).", "r²SCAN+SOC single point with band energies (28 atoms, 12 k-points, with a search for the band edges over many further k-points): 32 s on 16 vCPUs (AMD EPYC).", "Together these used 41 vCPU-minutes.", "Of these, the runs added for a study of the band edges with spin–orbit coupling (methods run: r²SCAN, r²SCAN+SOC) used 24 vCPU-minutes.", "A calculation may also rest on runs that weren't added for it."]}}